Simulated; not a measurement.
{"fragment": "SiHI", "formula": "SiHI", "face": "NiSi(111)", "about": "Part of a network of reactions for the thermal atomic layer deposition of NiSi on itself. The slab was cut from the crystal at rev-vdW-DF2's lattice (a = 5.156, b = 3.364, c = 5.600 Å), and is 8.2 Å thick, with its lowest 57% of atoms held and Ni and Si outermost. In rev-vdW-DF2 it had the lowest surface energy, by only 1 to 3%, of 39 endings of 9 low-index faces that aren't polar, each in its smallest cell, at chemical potentials midway between those of the film's equilibria with its two neighbouring solids. In rev-vdW-DF2's tests of this slab with Cl, CO and an adatom, a finer k-mesh than the energies' moved an energy of adsorption by up to 0.01 eV (0.8%), a wider cell (where the site was the same) by 0.009 eV (0.7%), and more held layers by 0.03 eV (2.3%), where the percentages are of those energies' mean size.", "method": "Plane-wave PAW DFT. rev-vdW-DF2 made the structures and vibrations, from starts that learned potentials proposed, and r²SCAN+rVV10, optB88-vdW and RPBE are single points on those structures. optB88-vdW is close kin to rev-vdW-DF2, so their agreement shows little, and RPBE has no dispersion, so it binds large fragments too weakly. A star marks what is adsorbed. Each fragment is alone in its cell on a clean face, where a film that grows is crowded and rough. Energies are electronic, with no zero-point energy unless they say so. The slab is Ni42Si48, with its lowest 51 atoms held, in a cell of 1.16 nm² by 25 Å, with a dipole correction. Its k-mesh is 2×2 shifted for structures and 3×3 shifted for energies, which are extrapolated from a Gaussian smearing of 0.2 eV. Each energy had a search for lower electronic states. rev-vdW-DF2's also tested for a magnet, and the other methods have spin only where it found one. Free molecules and solids were relaxed in rev-vdW-DF2 too, in cells and meshes of their own, and each method has one cutoff for them and the slab. Atoms count as bonded within 1.22 times the sum of their covalent radii plus 0.1 Å, and hollows of different stacking aren't told apart. Wavenumbers are with the slab held still, so by the reduced mass the stretch of a bond to one of its atoms is too low, by up to about half where that atom is much the lighter.", "search": "The learned potential PET-MAD relaxed 40 starts, which were made by docking it at random sites. It then tried 16 changes to the lowest. Another learned potential relaxed 96 more starts. DFT relaxed 5 of the proposed structures.", "known_errors": ["Against 9 binding energies of H, O and small molecules on Ru, Rh and Ir, derived from measurements, the mean absolute error was 0.33 eV (29% of the mean size) in rev-vdW-DF2, 0.49 (43%) in r²SCAN+rVV10, 0.33 (29%) in optB88-vdW and 0.29 (25%) in RPBE. In rev-vdW-DF2, all of them were too strong. RPBE's error is mostly that of NH₃ and two alkanes, which it binds too weakly or not at all. In rev-vdW-DF2, 7 differences between them of over 0.2 eV (0.61 on average) were 25% off, and 100% had the right sign. So rev-vdW-DF2 missed our pass mark (0.2 eV and 25%, with differences under 50% off and 85% right in sign). Trends between faces are barely tested. No measured case had a halogen, a precursor or a large ligand, or was on Mo or a compound.", "A random 75 early fragments were searched again, about three times as hard and from another seed. In rev-vdW-DF2 that found a state over 0.1 eV lower (3% of a mean formation energy) in 6 of them, by at most 0.8 eV. The larger ones among them had had about 50 to 65 starts on PET-MAD, where later ones have 112."], "first_starts_that_became_something_else_on_PET-MAD": {"SiH* + I*": 13, "SiI* + H*": 1}, "formation_energy_eV": {"reaction": "SiH4(g) + HI(g) → SiHI* + 2 H2(g)", "rev-vdW-DF2": -1.77, "r²SCAN+rVV10": -1.87, "optB88-vdW": -1.76, "RPBE": -1.15, "range": "0.72 eV, 44% of their mean size (0.11 eV without RPBE)", "signs": "agree"}, "in_rev-vdW-DF2": {"bonded": "Si to 2 Si", "bonds_to_the_slab_Å": {"Si1–Si(s)": [2.36, 2.42]}, "own_bonds_Å": {"Si1–H2": 1.5, "Si1–I3": 2.5}, "bader_charge_e": -0.07, "bader_charges_e": {"Si1": 1.02, "H2": -0.62, "I3": -0.48}, "work_function_eV": {"clean": 4.92, "with_it": 4.96}, "largest_move_of_a_slab_atom_Å": 0.21, "wavenumbers_cm-1": "28 33 72 230 263 348 535 639 2100", "poses_and_their_eV_above_it_on_the_structures_mesh": [["Si to 2 Si", 0.0], ["Si to 2 Si", 0.07], ["Si to 1 Ni and 1 Si", 0.21], ["Si to 1 Ni and 1 Si; I to 1 Si", 0.23]], "structure_Å": "Si1 0.00 0.00 1.69; H2 0.16 -1.01 2.78; I3 -0.41 2.17 2.87; Si(s) -1.49 -0.58 -0.12; Si(s) 1.64 0.22 0.00"}, "run_times": ["a search for a fragment's poses with the learned potential PET-MAD (93 atoms): 231 s on 16 vCPUs (AMD EPYC).", "relaxations with a learned potential, and not DFT (93 atoms): 38 s on one shared H100.", "rev-vdW-DF2 relaxation of a slab, 6 runs (90 to 93 atoms): 40 to 144 s each on 16 vCPUs (AMD EPYC).", "rev-vdW-DF2 single point on a slab, with a search for lower electronic states, 3 runs (90 to 93 atoms): 27 to 338 s each on 16 vCPUs (AMD EPYC).", "r²SCAN+rVV10 single point on a slab, with a search for lower electronic states, 2 runs (90 to 93 atoms): 126 to 136 s each on 16 vCPUs (AMD EPYC).", "optB88-vdW single point on a slab, with a search for lower electronic states, 2 runs (90 to 93 atoms): 39 to 44 s each on 16 vCPUs (AMD EPYC).", "RPBE single point on a slab, with a search for lower electronic states, 2 runs (90 to 93 atoms): 29 to 32 s each on 16 vCPUs (AMD EPYC).", "rev-vdW-DF2 force constants of an adsorbate by finite differences in the DFT code (93 atoms): 592 s on 16 vCPUs (Intel Xeon)."]}